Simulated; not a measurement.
{"fragment": "Ni(CO)4", "formula": "NiC4O4", "covered_by": "Si*, 14 in the cell, or 13.4 a nm²", "face": "δ-Ni₂Si(100)", "about": "Part of a network of reactions for the thermal atomic layer deposition of Ni2Si on itself. The slab was cut from the crystal at rev-vdW-DF2's lattice (a = 5.016, b = 3.715, c = 7.040 Å), and is 6.9 Å thick, with its lowest 44% of atoms held and Ni outermost. In rev-vdW-DF2 it had the lowest surface energy, by only 1 to 3%, of 57 endings of 9 low-index faces that aren't polar, each in its smallest cell, at chemical potentials midway between those of the film's equilibria with its two neighbouring solids. In rev-vdW-DF2's tests of this slab with Cl, CO and an adatom, a finer k-mesh than the energies' moved an energy of adsorption by up to 0.007 eV (0.5%), a wider cell (where the site was the same) by 0.009 eV (0.7%), and more held layers by 0.07 eV (5.0%), where the percentages are of those energies' mean size. The film is taken to be this form of the crystal, though it may grow in another, or be amorphous.", "method": "Plane-wave PAW DFT in our DFT code. rev-vdW-DF2 made the structures and vibrations, from starts that learned potentials proposed, and r²SCAN+rVV10, optB88-vdW and RPBE are single points on those structures. optB88-vdW is close kin to rev-vdW-DF2, so their agreement shows little. RPBE has no dispersion, so it binds large fragments too weakly, to the slab and to each other. A star marks what is adsorbed. Energies are electronic, with no zero-point energy unless they say so. PET-MAD ran with D3 dispersion. The slab is Ni48Si24, with its lowest 32 atoms held, in a cell of 1.05 nm² by 25 Å, with a dipole correction. Its k-mesh is 2×2 shifted for structures and 3×3 for energies, which are extrapolated from a Gaussian smearing of 0.2 eV. Each energy had a search for lower electronic states. rev-vdW-DF2's also tested for a magnet, and the other methods have spin only where it found one. In a bond or a structure the slab's atoms are marked (s) and the layer's (l), and z is from the slab's highest atom under the layer alone. Atoms count as bonded within 1.22 times the sum of their covalent radii plus 0.1 Å, and hollows of different stacking aren't told apart. Wavenumbers are with the slab held still, so by the reduced mass the stretch of a bond to one of its atoms is too low, by up to about half where that atom is much the lighter. The layer is held still too, so the stretch of a heavy atom's bond to one of its light atoms can be several times too low. The layer serves as the surface. Its atoms stay near their places in the lowest arrangement found in which all touch the slab, and none of the slab's moves by over about 1.8 Å. Each energy is taken against that layer alone. Whatever the equation names is added to the whole layer. Whether such a layer would form, or last at a process's temperature, isn't tested here.", "the_layer_alone_in_rev-vdW-DF2": {"copies_by_their_bonds": {"Si to 2 Ni": 4, "Si to 3 Ni and 2 Si": 4, "Si to 2 Ni and 1 Si": 2, "Si to 3 Ni and 1 Si": 2, "Si to 1 Ni": 2}, "contacts_of_bonding_length_between_copies": {"Si–Si": 18}}, "known_errors": ["Against 9 binding energies of H, O and small molecules on Ru, Rh and Ir, derived from measurements, the mean absolute error was 0.33 eV (29% of the mean size) in rev-vdW-DF2, 0.49 (43%) in r²SCAN+rVV10, 0.33 (29%) in optB88-vdW and 0.29 (25%) in RPBE. In rev-vdW-DF2, all of them were too strong. RPBE's error is mostly that of NH₃ and two alkanes, which it binds too weakly or not at all. In rev-vdW-DF2, 7 differences between them of over 0.2 eV (0.61 on average) were 25% off, and 100% had the right sign. So rev-vdW-DF2 missed our pass mark (0.2 eV and 25%, with differences under 50% off and 85% right in sign). Trends between faces are barely tested. No measured case had a halogen, a precursor or a large ligand, or was on Mo or a compound.", "In all 26 whole reactions that were checked against tabulated enthalpies (of metal halides, carbonyls and RuO₄), all four methods put the way from the gaseous precursor to the film too far uphill, by a mean 1.6 to 1.9 eV a molecule (47% to 57% of the mean size). Their spread doesn't show this error, and how it's shared among the steps is unknown.", "That check is of clean faces. Among spectators only two values were checked, water's binding among O on Ru and CO's barrier to burning among O on Rh (with 0.44 of a layer, against the measured 0.5), and the mean absolute error was 0.18 eV (20% of the mean size) in rev-vdW-DF2, 0.33 (37%) in r²SCAN+rVV10, 0.18 (21%) in optB88-vdW and 0.27 (30%) in RPBE. These are too few for a pass.", "A lower arrangement may exist. A fragment that is no step's reactant has seldom had such a start.", "Of 161 random states and tops on covered faces, a search twice as long from another seed found one lower by over 0.1 eV for 29 (18%), by 1.12 eV at most, and only a higher one for 25. It found one for 1 of the 2 that had none.", "In 14 random cases with no spin in the narrower cells, VASP's r²SCAN+rVV10 gave the saddles' heights over their two ends within 0.008 eV of this program's on average (1.0% of their mean size), and 0.04 eV at worst."], "search": "The learned potential PET-MAD relaxed 112 starts, and then 96 changes to the lowest. The starts brought the free molecule down onto the layer, and as that could bond its centre to the surface, 72 more were docked. Another learned potential relaxed the lowest again, with more starts. DFT relaxed 4 of the proposed structures.", "reaction": "Ni(CO)4(g) → Ni(CO)4*", "its_energy_eV": {"covered": {"rev-vdW-DF2": -1.1, "r²SCAN+rVV10": -1.44, "optB88-vdW": -1.13, "RPBE": 0.22, "range": "1.66 eV, 171% of their mean size (0.34 eV without RPBE)", "signs": "differ, but only by RPBE's"}, "clean": {"rev-vdW-DF2": -2.02, "r²SCAN+rVV10": -2.21, "optB88-vdW": -2.09, "RPBE": -0.99}}, "rise_from_the_clean_face_eV": {"rev-vdW-DF2": 0.93, "r²SCAN+rVV10": 0.77, "optB88-vdW": 0.95, "RPBE": 1.2, "range": "0.43 eV, 45% of their mean size (0.18 eV without RPBE)", "signs": "agree"}, "in_rev-vdW-DF2": {"bonded": "Ni to 1 Si; C to 2 Si; O to 1 Si", "bonded_on_the_clean_face": "Ni to 2 Ni; C to 1 Ni (×2)", "bonds_to_the_slab_Å": {"Ni1–Si(l)": [2.45], "C2–Si(l)": [1.86, 1.89], "O3–Si(l)": [1.69]}, "own_bonds_Å": {"Ni1–C2": 2.07, "C2–O3": 1.41, "Ni1–C4": 1.8, "C4–O5": 1.15, "Ni1–C6": 1.81, "C6–O7": 1.15, "Ni1–C8": 1.83, "C8–O9": 1.15}, "bader_charge_e": -2.32, "bader_charges_e": {"Ni1": 0.48, "C2": -0.99, "O3": -1.31, "C4": 0.92, "O5": -1.12, "C6": 0.96, "O7": -1.12, "C8": 0.98, "O9": -1.11}, "work_function_eV": {"the_layer_alone": 4.92, "with_it": 5.0}, "structure_Å": "Ni1 0.00 0.00 3.76; C2 0.46 -1.28 2.21; O3 0.98 -2.52 2.64; C4 -0.87 1.55 4.00; O5 -1.44 2.53 4.23; C6 1.77 0.14 4.11; O7 2.91 0.09 4.27; C8 -0.71 -1.21 4.93; O9 -1.14 -1.96 5.68; Si(l) -1.26 -0.72 1.79; Si(l) 1.18 -0.44 0.68; Si(l) 1.42 -3.57 1.40"}, "doubts": ["Some of these results are doubtful; see the notes after them."], "notes_on_the_results": {"doubts": ["Ni(CO)4* moves an atom of the slab or the layer by 0.87 Å, so it doesn't simply lie on the face as that was cut.", "In rev-vdW-DF2 2 of 5 starts of Ni(CO)4* on the clean face didn't stay as they were. The lowest of those became Ni(CO)3* + CO*, 1.31 eV below the given state, which may be short-lived.", "On PET-MAD 45 of 112 starts of Ni(CO)4* on the clean face broke up, so it may split as it lands. Its state is only the lowest that stayed whole."]}, "run_times": ["a search for a fragment's layers with the learned potential PET-MAD (97 atoms): 3,870 s on 16 vCPUs (AMD EPYC).", "anneals by molecular dynamics, and relaxations with a learned potential, and not DFT (86 atoms): 100 s on one shared H100.", "relaxations with a learned potential, and not DFT, 2 runs (86 to 95 atoms): 1 to 34 s each on one shared H100.", "rev-vdW-DF2 relaxation of a slab in our DFT code, 9 runs (86 to 95 atoms): 56 to 621 s each on 16 vCPUs (AMD EPYC, Intel Xeon).", "rev-vdW-DF2 single point on a slab in our DFT code, with a search for lower electronic states, 4 runs (86 to 95 atoms): 45 to 596 s each on 16 vCPUs (AMD EPYC, Intel Xeon).", "a search for a fragment's poses with the learned potential PET-MAD (95 atoms): 2,476 s on 16 vCPUs (Intel Xeon).", "r²SCAN+rVV10 single point on a slab in our DFT code, with a search for lower electronic states, 2 runs (86 to 95 atoms): 115 to 160 s each on 16 vCPUs (AMD EPYC).", "optB88-vdW single point on a slab in our DFT code, with a search for lower electronic states, 2 runs (86 to 95 atoms): 50 to 66 s each on 16 vCPUs (AMD EPYC, Intel Xeon).", "RPBE single point on a slab in our DFT code, with a search for lower electronic states, 2 runs (86 to 95 atoms): 56 to 58 s each on 16 vCPUs (AMD EPYC, Intel Xeon).", "rev-vdW-DF2 force constants of an adsorbate by finite differences in our DFT code, 2 runs (95 atoms): 399 to 732 s each on 16 vCPUs (AMD EPYC, Intel Xeon)."]}